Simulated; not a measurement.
{"formula": "MgCrBO4", "space_group": "Pnma", "property": "effective masses", "method": {"name": "r²SCAN+U without spin–orbit coupling or phonons, as the bare bands' conductivity masses, averaged over each edge's carriers at 300 K", "program": "The DFT code and BoltzTraP2 26.3.1"}, "notes": ["A carrier's mass is the harmonic mean over directions.", "The distance to the next band is the least at one k-point, among the states within 0.1 eV of the edge.", "The moments are held in their order, which a real crystal may have lost at 300 K. Another order, even of nearly the same energy, can halve or double a heavy mass.", "These masses can depend strongly on the U, and with the same U two codes differed by a quarter in one of our tests. Real carriers in such a crystal may hop as small polarons, which are left out.", "Coordinates of k are in the reciprocal axes of the conventional cell.", "The remaining notes are on the crystal's structure and ground state.", "In our tests on oxides, the gap in r²SCAN with a U missed measured ones by 0.5 eV on average, and was about as often too wide as too narrow.", "r²SCAN+U can choose the wrong magnetic order, or give one to a crystal that really has none."], "caution": "Some of these results are doubtful; see the notes after them.", "structure": {"cell": {"a": 9.939, "b": 5.792, "c": 4.424}, "sites": [["Mg", "4c", 0.2244, 0.25, 0.4886], ["Cr", "4a", 0, 0, 0], ["B", "4c", 0.4088, 0.25, 0.9162], ["O", "4c", 0.0509, 0.25, 0.7268], ["O", "4c", 0.4124, 0.25, 0.245], ["O", "8d", 0.1544, 0.5437, 0.2786]], "relaxed_in": "r²SCAN+U (U = 1 eV on Cr)", "starting_structure": "a guess, made by putting other elements into another crystal's structure, and relaxing or resizing it with learned potentials"}, "values": {"electron_mass_mₑ": 8.2, "electron_masses_by_direction_mₑ": {"along c": 5.2, "along b": 8.5, "along a": 17}, "electron_density_of_states_mass_mₑ": 8.6, "effective_density_of_conduction_states_at_300_K_per_cm3": 6.4e+20, "conduction_bottom_at": "zone-boundary point k = (0, 0.5, 0.5)", "distance_to_the_next_conduction_band_of_its_spin_eV": 0.0, "hole_mass_mₑ": 3.5, "hole_masses_by_direction_mₑ": {"along c": 2.1, "along b": 3.1, "along a": 19}, "hole_density_of_states_mass_mₑ": 4.2, "effective_density_of_valence_states_at_300_K_per_cm3": 2.2e+20, "valence_top_at": "zone-boundary point k = (0, 0.5, 0.5)", "distance_to_the_next_valence_band_of_its_spin_eV": 0.0}, "ground_state": {"method": "r²SCAN+U", "program": "dft", "energy_above_hull_meV_per_atom": 0, "magnetic_order": "antiferromagnetic"}, "notes_on_the_results": {"on_the_method": {"known_error": "We have no test on magnets or on bands as narrow as its electrons' and holes', whose masses depend strongly on the functional and the U, and whose real carriers often hop as small polarons."}}, "run_times": {"this_property": ["r²SCAN+U single point with band energies, 5 runs (28 atoms, 180 k-points, spin-polarised): from 30 s (bands at 72 k-points) to 2.1 min (bands at 221 k-points) on 16 vCPUs, summing to 5.8 min.", "BoltzTraP2, band interpolation and Boltzmann transport (28 atoms, 16 bands, 545 irreducible k-points): 8 s on 4 vCPUs (AMD EPYC).", "Together these used 93 vCPU-minutes."]}}